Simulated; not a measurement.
{"formula": "BP", "space_group": "F-43m", "property": "a dopant's or impurity's charge states, levels and formation energy", "of": {"defect": "Li on B's site"}, "series": ["Guests on B's site in BP (F-43m)", "Li on B's site in different crystals"], "results": {"r²SCAN": {"method": {"name": "r²SCAN supercell at one k-point, searched from several starting structures in PBEsol, corrected for its size, and set against HSE06's band edges, with the energies of the states that are stable or nearly so from a larger supercell of 128 atoms at four k-points", "program": "VASP 6.6.1 for the supercells and the alignment of the band edges, and our DFT code for the host's permittivities, gap in HSE06 and competing phases, with our own scripts for the search, the relaxations and the size correction", "known_error": "As it's run here, against 16 measured levels of s and p elements on a site (12 in Si or Ge), this method was 0.09 eV off on average, or 7% of the gap (34% at worst), where guessing mid-gap is 31% off. That passed our mark. It gave no value for 2 more. The tests of the method as it's run here weren't blind: the calculation, and our rules for which values count, were refined after results on those cases had been seen, though nothing was fitted to them. Formation energies were checked only for 8 interstitial 3d metals in Si, and were 0.43 eV (16%) from measured ones on average, and mostly too low.", "formation_energies": "They are VASP's, all lowered by 0.08 eV, which is our DFT code's difference from it on single points at a charge of −1, each with its own elements. That is because VASP's PAW files here are lighter."}, "values": {"host_band_gap_in_HSE06_eV": 1.96, "stable_charges": [1, 0, -1, -2], "transition_levels": [{"charges": "+1/0", "above_valence_band_eV": 0.42, "below_conduction_band_eV": 1.54}, {"charges": "0/-1", "above_valence_band_eV": 0.78, "below_conduction_band_eV": 1.18}, {"charges": "-1/-2", "above_valence_band_eV": 1.38, "below_conduction_band_eV": 0.58}], "formation_energy_with_fermi_level_at_valence_band_top_eV": {"+1": 3.87, "0": 4.29, "-1": 5.07, "-2": 6.45}, "formation_energy_with_fermi_level_in_mid_gap_eV": 4.09, "growth_for_these_energies": {"favours_the_defect": "most", "chemical_potentials_from_elements_at_0_K_eV": {"Li": -0.99, "B": -0.73}, "in_equilibrium_with": ["solid LiP from the Materials Project"]}, "unpaired_electrons": {"+1": 1, "0": null, "-1": 1, "-2": 0}, "capture_of_a_carrier": {"check_of_the_relaxation_energy": {"method": "r²SCAN in VASP, on its own structures, corrected for each cell's size", "in_the_first_supercell_at_one_k_point_eV": 0.11, "in_128_atoms_with_four_k_points_eV": 0.06, "note": "With those four the defect's level is a partly filled band, which can hide a real Jahn–Teller distortion, so that cell's value may itself be too low."}, "charge_before": 0, "captures": "electron", "zero_phonon_line_eV": 1.18, "relaxation_energy_eV": 0.11, "mean_phonon_energy_meV": 82, "huang_rhys_factor": 1.3, "classical_barrier_to_nonradiative_capture_eV": 2.66, "emission_peak_if_radiative_eV": 1.07, "emission_width_at_300_K_eV": 0.23}}, "bader_charges": {"method": "Bader's partition of r²SCAN's density in our DFT code, on VASP's structures and spins, in units of e. They are usually much smaller than formal charges.", "by_the_cell's_charge": {"+1": {"guest": 0.83, "atom_that_it_replaces": 0.68, "nearest_neighbours": [{"element": "B", "count": 3, "mean_charge": 0.47, "in_the_perfect_crystal": 0.68}, {"element": "P", "count": 6, "mean_charge": -0.72, "in_the_perfect_crystal": -0.68}]}, "0": {"guest": 0.79, "atom_that_it_replaces": 0.68, "nearest_neighbours": [{"element": "P", "count": 4, "mean_charge": -0.8, "in_the_perfect_crystal": -0.68}]}, "−1": {"guest": 0.79, "atom_that_it_replaces": 0.68, "nearest_neighbours": [{"element": "P", "count": 4, "mean_charge": -0.77, "in_the_perfect_crystal": -0.68}]}, "−2": {"guest": 0.78, "atom_that_it_replaces": 0.68, "nearest_neighbours": [{"element": "P", "count": 4, "mean_charge": -0.74, "in_the_perfect_crystal": -0.68}]}}}, "second_code": {"method": "Our DFT code repeated the stable states in r²SCAN as single points on VASP's structures and spins, with its own PAW files and its own energies of the elements. It then searched each for a lower electronic state, with the spin free and the atoms held. The structures, the band edges, any change in a larger supercell and any hydrogen-like estimate are taken from the first calculation, so those aren't checked.", "levels_above_valence_band": {"(+1/0)": {"VASP_eV": 0.42, "dft_eV": 0.4, "difference_as_percent_of_the_gap": -1.0}, "(0/−1)": {"VASP_eV": 0.78, "dft_eV": 0.78, "difference_as_percent_of_the_gap": -0.3}, "(−1/−2)": {"VASP_eV": 1.38, "dft_eV": 1.33, "difference_as_percent_of_the_gap": -2.5}}, "formation_energy_from_the_elements_in_mid_gap": {"VASP_eV": 3.91, "dft_eV": 3.83, "difference_as_percent": -2.0}, "search_by_charge": {"+1": "It found no state more than 0.05 eV lower.", "0": "It found no state more than 0.05 eV lower.", "−1": "It found no state more than 0.05 eV lower.", "−2": "It found no state more than 0.05 eV lower."}}, "g0w0": {"method": "Our DFT code ran G₀W₀ from r²SCAN, without spin–orbit coupling, on the host's own cell, with a k-mesh of 5×5×5, and on the defect's closed shells, with the supercell's 54 sites and one k-point. A closed shell's quasiparticle gives the level with the atoms held, and our own code corrects that for the cell's size, taking its charge as a point. VASP's energy of the relaxation that follows is added where an electron leaves, and subtracted where one arrives. A level that takes several electrons at once is the mean of its steps. These levels weren't converged in the cell's size or checked against measurements, and a d or f level can depend strongly on the functional from which G₀W₀ starts.", "host's_gap_eV": 2.15, "levels": {"(+1/0)": {"r²SCAN's_level_as_percent_of_HSE06's_gap": 22, "G₀W₀'s_level_above_its_valence_band_eV": 0.44, "as_percent_of_its_gap": 21, "steps": [{"from_charge": 0, "to_charge": 1, "G₀W₀'s_level_with_the_atoms_held_eV": 0.25, "r²SCAN's_relaxation_energy_eV": 0.25, "doubt": "Relaxed from its copy nearest the initial structure, the final state lies 0.09 eV higher in this supercell, so the relaxation energy is unsure by at least that difference.", "change_in_a_larger_supercell_eV": -0.06}]}, "(0/−1)": {"r²SCAN's_level_as_percent_of_HSE06's_gap": 40, "G₀W₀'s_level_above_its_valence_band_eV": 0.84, "as_percent_of_its_gap": 39, "steps": [{"from_charge": 0, "to_charge": -1, "G₀W₀'s_level_with_the_atoms_held_eV": 1.11, "r²SCAN's_relaxation_energy_eV": 0.11, "change_in_a_larger_supercell_eV": -0.16}]}, "(−1/−2)": {"r²SCAN's_level_as_percent_of_HSE06's_gap": 70, "G₀W₀'s_level_above_its_valence_band_eV": 1.34, "as_percent_of_its_gap": 62, "steps": [{"from_charge": -2, "to_charge": -1, "G₀W₀'s_level_with_the_atoms_held_eV": 1.44, "r²SCAN's_relaxation_energy_eV": 0.15, "change_in_a_larger_supercell_eV": -0.25}]}}}}, "HSE06": {"method": {"name": "HSE06 supercell at one k-point, with the atoms relaxed from where r²SCAN left them after a search in PBEsol, and corrected for its size, with r²SCAN's changes of energy in a larger supercell of 128 atoms at four k-points", "program": "Our DFT code, after the semilocal runs in VASP 6.6.1, with our own scripts for the search, the relaxations and the size correction", "known_error": "As it's run here, against 18 measured levels of s and p elements on a site (13 in Si or Ge), this method was 0.08 eV off on average, or 9% of the gap (36% at worst), and mostly too high, where guessing mid-gap is 32% off. That passed our mark. The tests of the method as it's run here weren't blind: the calculation, and our rules for which values count, were refined after results on those cases had been seen, though nothing was fitted to them."}, "values": {"host_band_gap_eV": 1.96, "stable_charges": [1, 0, -1, -2], "transition_levels": [{"charges": "+1/0", "above_valence_band_eV": 0.32, "below_conduction_band_eV": 1.64}, {"charges": "0/-1", "above_valence_band_eV": 0.56, "below_conduction_band_eV": 1.4}, {"charges": "-1/-2", "above_valence_band_eV": 1.16, "below_conduction_band_eV": 0.8}], "capture_of_a_carrier": {"check_of_the_relaxation_energy": {"method": "r²SCAN in VASP, on its own structures, corrected for each cell's size", "in_the_first_supercell_at_one_k_point_eV": 0.15, "in_128_atoms_with_four_k_points_eV": 0.07, "note": "With those four the defect's level is a partly filled band, which can hide a real Jahn–Teller distortion, so that cell's value may itself be too low."}, "doubt": "In r²SCAN a larger supercell with four k-points makes the relaxation energy 53% lower. With those four the defect's level is a partly filled band, which can hide a real Jahn–Teller distortion, so that cell's value may itself be too low. Neither cell's value is known to be right. This capture's own is the first cell's, so it and the distance, Huang–Rhys factor, barrier and emission that go with it can't be trusted. The zero-phonon line doesn't depend on it.", "charge_before": -2, "captures": "hole", "zero_phonon_line_eV": 1.16, "relaxation_energy_eV": 0.16, "mean_phonon_energy_meV": 81, "huang_rhys_factor": null, "classical_barrier_to_nonradiative_capture_eV": null, "emission_peak_if_radiative_eV": null, "emission_width_at_300_K_eV": null}}}, "DD-RSH-CAM": {"method": {"name": "DD-RSH-CAM supercell at one k-point, with the atoms relaxed from where r²SCAN left them after a search in PBEsol, and corrected for its size, with r²SCAN's changes of energy in a larger supercell of 128 atoms at four k-points", "program": "Our DFT code, after the semilocal runs in VASP 6.6.1, with our own scripts for the search, the relaxations and the size correction", "known_error": "As it's run here, against 16 measured levels of s and p elements on a site (13 in Si or Ge), this method was 0.10 eV off on average, or 10% of the gap (42% at worst), and mostly too high, where guessing mid-gap is 31% off. That passed our mark. It gave no value for 2 more. The tests of the method as it's run here weren't blind: the calculation, and our rules for which values count, were refined after results on those cases had been seen, though nothing was fitted to them."}, "values": {"host_band_gap_eV": 1.95, "stable_charges": [1, 0, -1, -2], "transition_levels": [{"charges": "+1/0", "above_valence_band_eV": 0.37, "below_conduction_band_eV": 1.58}, {"charges": "0/-1", "above_valence_band_eV": 0.63, "below_conduction_band_eV": 1.32}, {"charges": "-1/-2", "above_valence_band_eV": 1.21, "below_conduction_band_eV": 0.74}], "capture_of_a_carrier": {"check_of_the_relaxation_energy": {"method": "r²SCAN in VASP, on its own structures, corrected for each cell's size", "in_the_first_supercell_at_one_k_point_eV": 0.15, "in_128_atoms_with_four_k_points_eV": 0.07, "note": "With those four the defect's level is a partly filled band, which can hide a real Jahn–Teller distortion, so that cell's value may itself be too low."}, "doubt": "In r²SCAN a larger supercell with four k-points makes the relaxation energy 53% lower. With those four the defect's level is a partly filled band, which can hide a real Jahn–Teller distortion, so that cell's value may itself be too low. Neither cell's value is known to be right. This capture's own is the first cell's, so it and the distance, Huang–Rhys factor, barrier and emission that go with it can't be trusted. The zero-phonon line doesn't depend on it.", "charge_before": -2, "captures": "hole", "zero_phonon_line_eV": 1.21, "relaxation_energy_eV": 0.15, "mean_phonon_energy_meV": 82, "huang_rhys_factor": null, "classical_barrier_to_nonradiative_capture_eV": null, "emission_peak_if_radiative_eV": null, "emission_width_at_300_K_eV": null}}}}, "agreement": "The functionals r²SCAN, HSE06 and DD-RSH-CAM agree that this defect can turn positive (a donor level) or negative (an acceptor level), and that it is stable at a charge of +1, 0, −1 and −2. A level counts here however deep it is, and needn't dope the crystal. Of the levels that can be compared, (0/−1) differs most: r²SCAN, HSE06 and DD-RSH-CAM put it 40%, 29% and 32% of the way up their gaps, and differ by 11% of the gap. These results aren't independent: the hybrids start from r²SCAN's structures and spins, or from each other's, and try no other charge, and r²SCAN takes HSE06's band edges.", "formation_energy_from_the_elements_in_mid_gap": {"about": "The guest comes from its element at 0 K, and any atom that it replaces returns to its own, so no compound limits their chemical potentials. The Fermi level is in the middle of HSE06's gap, and each method has its own lowest charge there. The elements have r²SCAN's structures and magnetic orders in each method, but for weak moments and moves worth under 0.05 eV, and any change that r²SCAN found in a larger supercell is added in each. Unless it's noted otherwise, the r²SCAN and rev-vdW-DF2 values are VASP's, shifted by our DFT code's difference from it on single points in r²SCAN. The HSE06 value comes from the same code and supercells as its levels, with no dispersion forces. The rev-vdW-DF2 value comes from single points in VASP on r²SCAN's structures and spins, at each charge within 0.5 eV of the lowest in r²SCAN. HSE06's and rev-vdW-DF2's formation energies haven't been checked against measurements.", "r²SCAN": {"program": "VASP, shifted towards our DFT code", "charge": -1, "energy_eV": 3.83}, "HSE06": {"program": "our DFT code", "charge": -1, "energy_eV": 3.94, "by_charge_with_fermi_level_at_valence_band_top_eV": {"+1": 4.04, "0": 4.37, "−1": 4.92, "−2": 6.08}}, "rev-vdW-DF2": {"program": "VASP, shifted towards our DFT code", "charge": -1, "energy_eV": 3.55}, "agreement": {"on_the_sign": "they agree", "spread_eV": 0.39, "spread_as_percent_of_the_mean_size": 10}}, "explaining_quantities": {"about": "These are for the first supercell, and the charges that came out stable, except those whose energy is only an estimate. Each functional relaxes from the last one's structure, and stops once it's predicted to gain under 8 meV more (16 in r²SCAN, after its first step), so distances may be a few hundredths of an Å off its own minimum, or still the last one's. One k-point can split bonds that should be equal, by as much as 6% for a soft centre in a narrow gap, and so a splitting of that size doesn't show a real distortion. A guest's move off its site may be false too. Orbitals are Kohn–Sham ones at the supercell's one k-point, which misses the band edges, and count from that functional's own valence-band top with no correction for the cell's charge, so they aren't transition levels. The nearest atoms needn't all be bonded.", "host_band_edges_on_r²SCAN's_structure_with_the_mean_potentials_aligned": {"r²SCAN": {"valence_band_top_eV": 0.0, "conduction_band_bottom_eV": 1.44}, "HSE06": {"valence_band_top_eV": -0.38, "conduction_band_bottom_eV": 1.58}}, "host_static_permittivity_in_r²SCAN_principal_values": [8.8, 8.8, 8.8], "r²SCAN": {"moments_and_shares": "within VASP's atomic spheres", "nearest_atoms_of_the_replaced_atom_Å": {"P": [1.96, 1.96, 1.97, 1.97]}, "by_charge": {"+1": {"no_atom_moved_in_this_functional": true, "nearest_atoms_Å": {"B": [2.12, 2.14, 2.14], "P": [2.21, 2.21, 2.27, 2.49, 2.49, 2.49]}, "guest_off_its_site_Å": 1.64, "largest_move_of_a_host_atom_Å": 0.19, "the_cell's_moment_μB": 1, "moment_on_the_guest_μB": 0.02, "highest_filled_orbital": {"eV": 0.04, "percent_on_the_guest": 3}, "lowest_empty_orbital": {"eV": 0.44, "percent_on_the_guest": 3}}, "0": {"is_settled": false, "no_atom_moved_in_this_functional": true, "nearest_atoms_Å": {"P": [2.09, 2.09, 2.17, 2.19]}, "guest_off_its_site_Å": 0.04, "largest_move_of_a_host_atom_Å": 0.25, "the_cell's_moment_μB": 0, "highest_filled_orbital": {"eV": 0.09, "percent_on_the_guest": 11}, "lowest_empty_orbital": {"eV": 0.52, "percent_on_the_guest": 6}}, "-1": {"no_atom_moved_in_this_functional": true, "nearest_atoms_Å": {"P": [2.09, 2.09, 2.13, 2.13]}, "guest_off_its_site_Å": 0.03, "largest_move_of_a_host_atom_Å": 0.19, "the_cell's_moment_μB": 1, "moment_on_the_guest_μB": 0.06, "highest_filled_orbital": {"eV": 0.26, "percent_on_the_guest": 6}, "lowest_empty_orbital": {"eV": 0.75, "percent_on_the_guest": 8}}, "-2": {"no_atom_moved_in_this_functional": true, "nearest_atoms_Å": {"P": [2.06, 2.07, 2.09, 2.09]}, "guest_off_its_site_Å": 0.06, "largest_move_of_a_host_atom_Å": 0.14, "the_cell's_moment_μB": 0, "highest_filled_orbital": {"eV": 0.56, "percent_on_the_guest": 10}, "lowest_empty_orbital": {"eV": 2.12, "percent_on_the_guest": 1}}}}, "HSE06": {"moments_and_shares": "Hirshfeld's and Voronoi's, in our DFT code", "nearest_atoms_of_the_replaced_atom_Å": {"P": [1.96, 1.96, 1.97, 1.97]}, "by_charge": {"+1": {"nearest_atoms_Å": {"B": [2.12, 2.14, 2.14], "P": [2.21, 2.21, 2.27, 2.49, 2.49, 2.49]}, "guest_off_its_site_Å": 1.63, "largest_move_of_a_host_atom_Å": 0.2, "the_cell's_moment_μB": 1, "moment_on_the_guest_μB": 0.03, "highest_filled_orbital": {"eV": 0.06, "percent_on_the_guest": 5}, "lowest_empty_orbital": {"eV": 0.93, "percent_on_the_guest": 5}}, "0": {"nearest_atoms_Å": {"P": [2.09, 2.09, 2.18, 2.2]}, "guest_off_its_site_Å": 0.03, "largest_move_of_a_host_atom_Å": 0.26, "the_cell's_moment_μB": 0, "highest_filled_orbital": {"eV": 0.05, "percent_on_the_guest": 13}, "lowest_empty_orbital": {"eV": 0.91, "percent_on_the_guest": 8}}, "-1": {"no_atom_moved_in_this_functional": true, "nearest_atoms_Å": {"P": [2.09, 2.09, 2.13, 2.13]}, "guest_off_its_site_Å": 0.03, "largest_move_of_a_host_atom_Å": 0.19, "the_cell's_moment_μB": 1, "moment_on_the_guest_μB": 0.05, "highest_filled_orbital": {"eV": 0.19, "percent_on_the_guest": 13}, "lowest_empty_orbital": {"eV": 1.15, "percent_on_the_guest": 10}}, "-2": {"no_atom_moved_in_this_functional": true, "nearest_atoms_Å": {"P": [2.06, 2.07, 2.09, 2.09]}, "guest_off_its_site_Å": 0.06, "largest_move_of_a_host_atom_Å": 0.14, "the_cell's_moment_μB": 0, "highest_filled_orbital": {"eV": 0.48, "percent_on_the_guest": 10}, "lowest_empty_orbital": {"eV": 2.66, "percent_on_the_guest": 1}}}}, "DD-RSH-CAM": {"moments_and_shares": "Hirshfeld's and Voronoi's, in our DFT code", "nearest_atoms_of_the_replaced_atom_Å": {"P": [1.96, 1.96, 1.97, 1.97]}, "by_charge": {"+1": {"nearest_atoms_Å": {"B": [2.12, 2.14, 2.14], "P": [2.2, 2.21, 2.27, 2.49, 2.49, 2.49]}, "guest_off_its_site_Å": 1.64, "largest_move_of_a_host_atom_Å": 0.19, "the_cell's_moment_μB": 1, "moment_on_the_guest_μB": 0.03, "highest_filled_orbital": {"eV": 0.07, "percent_on_the_guest": 5}, "lowest_empty_orbital": {"eV": 1.01, "percent_on_the_guest": 5}}, "0": {"nearest_atoms_Å": {"P": [2.08, 2.08, 2.18, 2.2]}, "guest_off_its_site_Å": 0.03, "largest_move_of_a_host_atom_Å": 0.25, "the_cell's_moment_μB": 0, "highest_filled_orbital": {"eV": 0.05, "percent_on_the_guest": 13}, "lowest_empty_orbital": {"eV": 1.04, "percent_on_the_guest": 8}}, "-1": {"no_atom_moved_in_this_functional": true, "nearest_atoms_Å": {"P": [2.09, 2.09, 2.13, 2.13]}, "guest_off_its_site_Å": 0.03, "largest_move_of_a_host_atom_Å": 0.19, "the_cell's_moment_μB": 1, "moment_on_the_guest_μB": 0.05, "highest_filled_orbital": {"eV": 0.21, "percent_on_the_guest": 8}, "lowest_empty_orbital": {"eV": 1.26, "percent_on_the_guest": 10}}, "-2": {"no_atom_moved_in_this_functional": true, "nearest_atoms_Å": {"P": [2.06, 2.07, 2.09, 2.09]}, "guest_off_its_site_Å": 0.06, "largest_move_of_a_host_atom_Å": 0.14, "the_cell's_moment_μB": 0, "highest_filled_orbital": {"eV": 0.5, "percent_on_the_guest": 11}, "lowest_empty_orbital": {"eV": 2.64, "percent_on_the_guest": 1}}}}}, "structure": {"host": {"relaxed_in": "r²SCAN", "relaxed_by": "our DFT code", "cell": {"a": 4.536}, "sites": [["B", "4a", 0, 0, 0], ["P", "4c", 0.25, 0.25, 0.25]], "starting_structure": "a measured one from the Crystallography Open Database"}, "defect_in_r²SCAN": {"supercell_vectors_Å": [[-6.804, 0.0, 6.804], [0.0, 6.804, 6.804], [-6.804, 6.804, 0.0]], "the_16_nearest_atoms_from_the_guest_by_charge_Å": {"+1": [["B", -1.34, -1.34, 0.95], ["B", -1.34, 0.98, -1.35], ["B", 0.99, -1.34, -1.34], ["P", 2.19, -0.22, -0.21], ["P", -0.21, 2.19, -0.2], ["P", -0.25, -0.25, 2.24], ["P", -2.47, -0.17, -0.19], ["P", -0.17, -0.18, -2.48], ["P", -0.17, -2.48, -0.19], ["B", -1.33, 3.23, 0.94], ["B", 3.23, -1.33, 0.94], ["B", 3.23, 0.96, -1.33], ["B", 0.95, 3.23, -1.33], ["B", -1.34, 0.97, 3.23], ["B", 0.96, -1.34, 3.23], ["P", 2.09, 2.1, 2.11]], "0, not settled": [["P", 1.18, -1.22, -1.23], ["P", -1.21, 1.18, -1.23], ["P", 1.24, 1.24, 1.27], ["P", -1.27, -1.27, 1.25], ["B", 2.24, 2.24, -0.06], ["B", -0.02, 2.27, 2.26], ["B", 2.27, -0.02, 2.26], ["B", -2.28, -2.28, -0.06], ["B", -2.29, 2.26, -0.06], ["B", 2.26, -2.29, -0.06], ["B", -0.01, -2.3, 2.25], ["B", -2.3, -0.01, 2.25], ["B", -0.03, 2.26, -2.32], ["B", 2.26, -0.03, -2.32], ["B", 0.0, -2.29, -2.32], ["B", -2.29, -0.01, -2.32]], "-1": [["P", 1.19, -1.19, -1.24], ["P", -1.2, 1.2, -1.23], ["P", -1.24, -1.22, 1.22], ["P", 1.23, 1.24, 1.22], ["B", -0.01, -2.28, 2.26], ["B", 2.27, -2.27, -0.05], ["B", 2.28, 0.01, 2.26], ["B", -2.28, -2.27, -0.03], ["B", 2.27, 2.28, -0.03], ["B", 0.0, 2.29, 2.26], ["B", -2.29, 0.0, 2.26], ["B", -2.28, 2.28, -0.05], ["B", 0.01, -2.27, -2.31], ["B", 2.27, -0.01, -2.31], ["B", -2.28, 0.02, -2.31], ["B", -0.02, 2.28, -2.31]], "-2": [["P", 1.22, 1.21, 1.14], ["P", -1.22, -1.22, 1.14], ["P", -1.18, 1.18, -1.26], ["P", 1.18, -1.18, -1.26], ["B", 0.02, 2.28, 2.22], ["B", -0.02, -2.29, 2.22], ["B", -2.29, -0.02, 2.23], ["B", 2.29, 0.02, 2.23], ["B", -2.27, 2.27, -0.09], ["B", 2.27, -2.27, -0.09], ["B", 2.29, 2.29, -0.04], ["B", -2.29, -2.29, -0.04], ["B", -0.02, 2.27, -2.33], ["B", 2.28, -0.03, -2.33], ["B", 0.02, -2.28, -2.33], ["B", -2.28, 0.02, -2.34]]}}}, "notes": {"on all the methods": ["Charges from +2 to −2 were calculated, in a supercell of 54 atoms whose images lie 9.6 Å apart. There, at one mean-value k-point, away from Γ, VASP relaxed 56 defect structures with PBEsol, and then, with r²SCAN, the best at each charge that the defect held. A relaxation stops, often at its first step in the second functional, once it is predicted to gain under 4 meV more in the first or 8 meV in the second (16 after its first step), and that gain is counted. One that runs out of steps may have up to 50 meV left. The size correction (after Kumagai and Oba) uses a static permittivity of 8.8. Of the structures in PBEsol, 32 began from random distortions, at charges of +1, 0, −1 and −2. Where PBEsol left other forms near the best there, the lowest few were relaxed in r²SCAN too. Last, five in PBEsol began from the best structure of a nearby charge. That stage found no clearly lower state that is counted. Since the first supercell's size can decide between close structures, one more of them, at a charge of 0, was relaxed in r²SCAN in a larger one too. No clearly lower state came of that.", "This Li has no valence electron left to give once the defect's charge is −2, so at 0 the further holes are on the host's atoms.", "Only the nearest neighbours are listed, so longer bonds may be left out.", "Every value leaves out spin–orbit coupling, which in r²SCAN hardly changes the host's gap.", "The host was relaxed with its symmetry kept. On a coarser k-mesh that both codes took, VASP's gap with the supercell's PAW files differs from our DFT code's in HSE06 by −0.009 eV (−0.5%), and in DD-RSH-CAM by +0.012 eV (+0.6%).", "DD-RSH-CAM's share of exact exchange comes from the electronic permittivity in r²SCAN, and wasn't made self-consistent. Fitted to the screening in the random-phase approximation on r²SCAN's bands, its inverse range is 1.42 Å⁻¹.", "The search can still miss a lower structure. In 91 settled defects of a random sample, twelve further random starting structures at each charge that they held lowered the least energy at some Fermi level by over 0.1 eV in 11, in r²SCAN's first supercell. The median of those falls was 0.4 eV (17% of the gap), and the largest 1.9 eV. Counting unstable charges too, 27 of 424 states fell by over 0.1 eV. This record's values include no such further random structures.", "To scale any error here, 0.1 eV is 5.1% of this crystal's gap in HSE06. The tests and other runs of ours that the methods' notes cite mostly used earlier builds of the programs."], "on r²SCAN": ["Aligned by the mean electrostatic potential, HSE06's valence-band top lies 0.38 eV below r²SCAN's, and its conduction-band bottom 0.14 eV above r²SCAN's, whose gap is 1.44 eV with the supercell's settings. Unless it is said below, a deep level stays put while those edges move, so its depth changes by that edge's shift.", "With r²SCAN, VASP also relaxed the states that are stable or nearly so in a larger supercell, of 128 atoms whose images lie 12.8 Å apart, and corrected them likewise. That changed their energies by +0.22 eV at +1, +0.16 eV at 0, 0.00 eV at −1 and −0.24 eV at −2. In that cell they and the perfect crystal were last relaxed with four k-points in place of one, which by itself changed their energies by up to 0.10 eV. The results include those changes, while the structures and the relaxation that follows a capture are the first cell's. Any other charge takes the change of the nearest one that was repeated. Counting from the valence-band top, the first cell alone gave (+1/0) at 0.48 eV; (0/−1) at 0.94 eV; (−1/−2) at 1.63 eV. A still larger cell might move (0/−1) and (−1/−2) by up to as much again, either way.", "At a charge of −2, it has 4 P at 2.06 to 2.09 Å, where B had 4 P at 1.96 Å. At a charge of −1, with one unpaired electron and 52% of the atoms' spin on two P and one Li, it has 4 P at 2.09 to 2.13 Å, where B had 4 P at 1.96 Å. At a charge of 0, it has 4 P at 2.09 to 2.19 Å, where B had 4 P at 1.96 Å. At a charge of +1, with one unpaired electron and 54% of the atoms' spin on three P, it has 3 B at 2.13 Å and 6 P at 2.21 to 2.49 Å, where B had 4 P at 1.96 Å (of which 1 P is now 3.63 Å away), and lies 1.6 Å off the site.", "At a charge of 0 the defect can capture an electron from the conduction-band bottom, which frees 1.18 eV. The atoms then move, by 0.5 amu^½ Å in mass-weighted distance, and give 0.11 eV to phonons, so the emission peaks at 1.07 eV. By the forces that set off that motion, the phonons' mean energy is 82 meV, and so the Huang–Rhys factor is 1.3. That makes the band 0.22 eV wide at half its height in the cold, and 0.23 eV at 300 K. The two states' parabolas cross 2.7 eV up, which is the classical barrier to capture without light. Any error in HSE06's gap passes into these energies. Stiff modes rule the phonons' mean energy, so the Huang–Rhys factor is a lower bound. In our tests of an earlier version of this method in GaN, emission peaks were 0.15 to 0.9 eV too low, or 4 to 26% of its gap.", "The spin isn't settled, since in the first supercell, with two unpaired electrons the charge of 0 lies only about 0.10 eV higher than with none.", "These numbers aren't settled, and are only for information. With the Fermi level at the valence-band top, the formation energy came out at 4.68 eV at a charge of +2.", "The chemical potentials rest on energies at 0 K in r²SCAN, by our DFT code, of the elements, the host and any competing phases, each relaxed within its symmetry and searched for lower magnetic states in small cells. Those phases were picked from lists of known and predicted crystals by earlier calculations and learned potentials' estimates, so one may have been missed. Unmeasured cells that seem to be only the host with a little of the guest weren't counted.", "The formation energy depends only on the difference between the two chemical potentials, and other pairs may give the same."], "on HSE06": ["Our DFT code then relaxed the perfect cell and seven of the defect's structures in HSE06, on the same lattice. The perfect cell's atoms hardly moved. The valence-band top is the perfect cell's highest level, moved by HSE06's step from its k-point to the true top, and the gap of 2.0 eV is HSE06's by our DFT code.", "At each structure's end our DFT code searched for a lower electronic state, with the net spin free. The atoms were held in that search, so it can miss a state that is lower only once they have moved. For the states that count it found none more than 0.03 eV lower.", "With r²SCAN, VASP also relaxed the states that are stable or nearly so in a larger supercell, of 128 atoms whose images lie 12.8 Å apart, and corrected them likewise. That changed their energies by +0.22 eV at +1, +0.16 eV at 0, 0.00 eV at −1 and −0.24 eV at −2. In that cell they and the perfect crystal were last relaxed with four k-points in place of one, which by itself changed their energies by up to 0.10 eV. HSE06 wasn't run in that cell, and its energies at those charges are given the same changes. A still larger cell might move a level by up to as much again, either way. Any other charge takes the change of the nearest one that was repeated.", "As the Fermi level rises through the gap, the defect's charge goes from +1 to 0, then −1, then −2. (+1/0) lies 0.32 eV above the valence-band top and 1.64 eV below the conduction-band bottom. (0/−1) lies 0.56 eV above the valence-band top and 1.40 eV below the conduction-band bottom. (−1/−2) lies 1.16 eV above the valence-band top and 0.80 eV below the conduction-band bottom.", "Counting from the valence-band top, the study from r²SCAN's energies, in the same gap, has (+1/0) at 0.42 eV; (0/−1) at 0.78 eV; (−1/−2) at 1.38 eV.", "At a charge of −2, it has 4 P at 2.06 to 2.09 Å, where B had 4 P at 1.96 Å. At a charge of −1, with one unpaired electron and 44% of the atoms' spin on two P, it has 4 P at 2.09 to 2.13 Å, where B had 4 P at 1.96 Å. At a charge of 0, it has 4 P at 2.09 to 2.20 Å, where B had 4 P at 1.96 Å. At a charge of +1, with one unpaired electron and 56% of the atoms' spin on three P, it has 3 B at 2.13 Å and 6 P at 2.21 to 2.49 Å, where B had 4 P at 1.96 Å (of which 1 P is now 3.68 Å away), and lies 1.6 Å off the site.", "The defect's own relaxation in HSE06 gained 0.01 eV at +2, 0.01 eV at +1, 0.01 eV at 0, 0.00 eV at −1 and 0.00 eV at −2.", "At a charge of −2 the defect can capture a hole from the valence-band top, which frees 1.16 eV. The atoms then move, by 0.6 amu^½ Å in mass-weighted distance, and give 0.16 eV to phonons. By the forces that set off that motion, the phonons' mean energy is 81 meV. Any error in HSE06's gap passes into these energies. This hybrid's light, as it's calculated here, wasn't checked against measurement. In r²SCAN a larger supercell with four k-points makes the relaxation energy 53% lower. With those four the defect's level is a partly filled band, which can hide a real Jahn–Teller distortion, so that cell's value may itself be too low. Neither cell's value is known to be right. This capture's own is the first cell's, so it and the distance, Huang–Rhys factor, barrier and emission that go with it can't be trusted. The zero-phonon line doesn't depend on it."], "on DD-RSH-CAM": ["Our DFT code then relaxed the perfect cell and seven of the defect's structures in DD-RSH-CAM, on the same lattice. The perfect cell's atoms hardly moved. The valence-band top is the perfect cell's highest level, moved by DD-RSH-CAM's step from its k-point to the true top, and the gap of 2.0 eV is DD-RSH-CAM's by our DFT code. DD-RSH-CAM's share of exact exchange falls from 100% at short range to 11% at long range, which is the inverse of the crystal's electronic permittivity, and is half way between at 0.3 Å.", "At each structure's end our DFT code searched for a lower electronic state, with the net spin free. The atoms were held in that search, so it can miss a state that is lower only once they have moved. For the states that count it found none more than 0.03 eV lower.", "With r²SCAN, VASP also relaxed the states that are stable or nearly so in a larger supercell, of 128 atoms whose images lie 12.8 Å apart, and corrected them likewise. That changed their energies by +0.22 eV at +1, +0.16 eV at 0, 0.00 eV at −1 and −0.24 eV at −2. In that cell they and the perfect crystal were last relaxed with four k-points in place of one, which by itself changed their energies by up to 0.10 eV. DD-RSH-CAM wasn't run in that cell, and its energies at those charges are given the same changes. A still larger cell might move a level by up to as much again, either way. Any other charge takes the change of the nearest one that was repeated.", "As the Fermi level rises through the gap, the defect's charge goes from +1 to 0, then −1, then −2. (+1/0) lies 0.37 eV above the valence-band top and 1.58 eV below the conduction-band bottom. (0/−1) lies 0.63 eV above the valence-band top and 1.32 eV below the conduction-band bottom. (−1/−2) lies 1.21 eV above the valence-band top and 0.74 eV below the conduction-band bottom.", "Counting from the valence-band top, the study from r²SCAN's energies, in HSE06's gap of 2.0 eV, has (+1/0) at 0.42 eV; (0/−1) at 0.78 eV; (−1/−2) at 1.38 eV. That puts (+1/0) 1.54 eV, (0/−1) 1.18 eV and (−1/−2) 0.58 eV below HSE06's conduction-band bottom.", "At a charge of −2, it has 4 P at 2.06 to 2.09 Å, where B had 4 P at 1.96 Å. At a charge of −1, with one unpaired electron and 43% of the atoms' spin on two P, it has 4 P at 2.09 to 2.13 Å, where B had 4 P at 1.96 Å. At a charge of 0, it has 4 P at 2.08 to 2.20 Å, where B had 4 P at 1.96 Å. At a charge of +1, with one unpaired electron and 55% of the atoms' spin on three P, it has 3 B at 2.13 Å and 6 P at 2.20 to 2.49 Å, where B had 4 P at 1.96 Å (of which 1 P is now 3.67 Å away), and lies 1.6 Å off the site.", "The defect's own relaxation in DD-RSH-CAM gained 0.01 eV at +2, 0.01 eV at +1, 0.01 eV at 0, 0.00 eV at −1 and 0.00 eV at −2.", "At a charge of −2 the defect can capture a hole from the valence-band top, which frees 1.21 eV. The atoms then move, by 0.6 amu^½ Å in mass-weighted distance, and give 0.15 eV to phonons. By the forces that set off that motion, the phonons' mean energy is 82 meV. Any error in DD-RSH-CAM's gap passes into these energies. This hybrid's light, as it's calculated here, wasn't checked against measurement. In r²SCAN a larger supercell with four k-points makes the relaxation energy 53% lower. With those four the defect's level is a partly filled band, which can hide a real Jahn–Teller distortion, so that cell's value may itself be too low. Neither cell's value is known to be right. This capture's own is the first cell's, so it and the distance, Huang–Rhys factor, barrier and emission that go with it can't be trusted. The zero-phonon line doesn't depend on it."]}, "run_times": ["HSE06 single point, with a search for lower states, in our DFT code (54 atoms): 9 s on one H200.", "HSE06 relaxation, with a search for lower states, in our DFT code (54 atoms): 11 s on one H200.", "HSE06 band edges of the host in our DFT code (2 atoms): 4 s on 16 vCPUs (AMD EPYC).", "HSE06 relaxation, with a search for lower states, in our DFT code, 7 runs (54 atoms): 51 to 344 s each on 8 vCPUs (AMD EPYC, Intel Xeon).", "DD-RSH-CAM single point, with a search for lower states, in our DFT code (54 atoms): 12 s on one H200.", "DD-RSH-CAM relaxation, with a search for lower states, in our DFT code (54 atoms): 9 s on one H200.", "DD-RSH-CAM band edges of the host in our DFT code (2 atoms): 5 s on 16 vCPUs (AMD EPYC).", "DD-RSH-CAM relaxation, with a search for lower states, in our DFT code, 7 runs (54 atoms): 60 to 281 s each on 8 vCPUs (AMD EPYC, Intel Xeon).", "HSE06 single point, with a search for lower states, in our DFT code (54 atoms): 126 s on 8 vCPUs (Intel Xeon).", "DD-RSH-CAM single point, with a search for lower states, in our DFT code (54 atoms): 100 s on 8 vCPUs (Intel Xeon).", "HSE06 single point of a reference in our DFT code, 2 runs (1 to 12 atoms): 7 to 18 s each on 8 vCPUs (AMD EPYC).", "r²SCAN single point, with a search for lower states, in our DFT code, 5 runs (54 atoms): 19 to 44 s each on 8 vCPUs (AMD EPYC, Intel Xeon).", "r²SCAN single point of a reference in our DFT code, 2 runs (1 to 12 atoms): 3 s each on 8 vCPUs (AMD EPYC).", "G₀W₀ of the host in our DFT code (2 atoms): 12 s on 16 vCPUs (Intel Xeon).", "G₀W₀ of a doped supercell in our DFT code, 2 runs (54 atoms): 40 to 66 s each on 16 vCPUs (Intel Xeon)."]}